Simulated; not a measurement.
{"formula": "TiNbAs", "space_group": "Pmmn", "property": "orbital make-up of the electronic states", "method": {"name": "r²SCAN, with Löwdin's projections of the states", "program": "our DFT code", "known_error": "In our tests on 61 crystals, our DFT code and VASP agreed within 0.05 eV on a centre and 1 point on a share nine times in ten, but another choice of orbitals often changes a share by 10 to 60% of itself, and typically moves a centre by 0.1 eV, or by 0.3 for an early metal's d and 0.7 for a metal's p."}, "notes": ["Our DFT code projects the states on free atoms' orbitals, made orthogonal by Löwdin's method, and our own script averages over energy, so counts and shares are approximate.", "A shell's centre is the mean energy of the middle 80% of its filled states, over all its element's atoms, and its marks are the means around their 10% and 90% points. Its count includes its share of the bonds, so a formally empty shell has one too.", "Energies are from the Fermi level, and states are counted down to −17 eV. A shell may have gaps between its marks, so its centre is a mean and needn't be a level. Weight in a distant band can pull a mark far out, and the centre too.", "Densities of states are of both spins, and are converged to about 5%, except beside narrow peaks and in dips. Those at the Fermi level are averaged over about 0.1 eV, so beside a steep edge they take in its tail.", "The rest of the states lies in shells that aren't named, such as most elements' outer s, or in no orbital, as between the atoms. Most metals' empty p shells aren't projected on, so their neighbours' counts and shares take in part of that weight."], "caution": "The crystal's structure or ground state is in some doubt; see the notes after the results.", "values": {"filled_shells": {"Ti 3d": {"electrons_per_atom": 3.0, "centre_eV": -1.88, "lower_mark_eV": -5.3, "upper_mark_eV": -0.3}, "Nb 4d": {"electrons_per_atom": 4.4, "centre_eV": -2.63, "lower_mark_eV": -5.9, "upper_mark_eV": -0.7}, "As 4s": {"electrons_per_atom": 1.5, "centre_eV": -12.24, "lower_mark_eV": -12.8, "upper_mark_eV": -10.1}, "As 4p": {"electrons_per_atom": 3.8, "centre_eV": -4.44, "lower_mark_eV": -6.0, "upper_mark_eV": -2.4}}, "states_at_the_fermi_level_per_eV_per_atom": 0.58, "mean_states_per_eV_per_atom_in_ranges_from_the_fermi_level": {"−1.5 to 0 eV": 0.67, "−0.3 to 0 eV": 0.48, "0 to 0.3 eV": 0.57, "0 to 1.5 eV": 0.8}, "shares_at_the_fermi_level_percent": {"Ti 3d": 62, "Nb 4d": 28, "As 4p": 5, "As 4s": 1, "the rest": 5}, "states_at_the_fermi_level_per_eV_per_atom_of_its_element": {"Ti 3d": 1.07, "Nb 4d": 0.49, "As 4s": 0.01, "As 4p": 0.084}}, "structure": {"origin_choice": 2, "cell": {"a": 3.536, "b": 4.013, "c": 7.083}, "sites": [["Ti", "2a", 0.25, 0.25, 0.1446], ["Nb", "2b", 0.25, 0.75, 0.5094], ["As", "2a", 0.25, 0.25, 0.7843]], "relaxed_in": "r²SCAN", "starting_structure": "a calculated one from the Alexandria database"}, "ground_state": {"method": "r²SCAN", "program": "our DFT code", "energy_above_hull_meV_per_atom": 63, "magnetic_order": "none"}, "notes_on_the_results": {"notes": ["Within 1.5 eV of the Fermi level the density of states, per eV and atom and averaged over about 0.1 eV, is highest (1.07) at the upper end of that range. Within 1.5 eV of the Fermi level it is lowest (0.44) at −0.20 eV.", "The remaining notes are on the crystal's structure and ground state.", "The crystal lies 63 meV per atom above another structure of this formula, one from OQMD in space group Pnma."]}, "run_times": {"this_property": ["Our DFT code, r²SCAN single point with density of states (6 atoms, 450 k-points, 3,040-point k-mesh for the density of states): 18 s on 16 vCPUs (Intel Xeon)."]}}